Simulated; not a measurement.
{"formula": "C6H8IN3O2", "space_group": "P-1", "property": "effective masses", "method": {"name": "r²SCAN+rVV10 without spin–orbit coupling or phonons, as the bare bands' conductivity masses, averaged over each edge's carriers at 300 K", "program": "The DFT code and BoltzTraP2 26.3.1"}, "notes": ["A carrier's mass is the harmonic mean over directions.", "The distance to the next band is the least at one k-point, among the states within 0.1 eV of the edge.", "Spin–orbit coupling on its heavy atoms can change the masses markedly.", "Values are capped at 50 mₑ. A heavier mass is only rough, and the interpolation's noise can make it far too light.", "Coordinates of k are in the reciprocal axes of the conventional cell.", "The remaining notes are on the crystal's structure and ground state.", "In a crystal of molecules, the gap in r²SCAN+rVV10 was typically 35 to 45% narrower than by G₀W₀ in our tests."], "structure": {"cell": {"a": 6.202, "b": 7.55, "c": 9.438, "alpha": 85.59, "beta": 84.99, "gamma": 73.12}, "sites": [["C", "2i", 0.0705, 0.0402, 0.3278], ["C", "2i", 0.0956, 0.1938, 0.9086], ["C", "2i", 0.1124, 0.2011, 0.7475], ["C", "2i", 0.2583, 0.7481, 0.3589], ["C", "2i", 0.2658, 0.0248, 0.3935], ["C", "2i", 0.3227, 0.5441, 0.3574], ["H", "2i", 0.0645, 0.719, 0.0468], ["H", "2i", 0.1307, 0.0522, 0.9531], ["H", "2i", 0.0932, 0.342, 0.7038], ["H", "2i", 0.2424, 0.4855, 0.4498], ["H", "2i", 0.2746, 0.1142, 0.7066], ["H", "2i", 0.2736, 0.4973, 0.262], ["H", "2i", 0.3277, 0.1348, 0.4249], ["H", "2i", 0.5049, 0.4903, 0.3617], ["O", "2i", 0.0767, 0.6503, 0.6725], ["O", "2i", 0.2482, 0.8081, 0.7829], ["N", "2i", 0.0667, 0.8616, 0.3062], ["N", "2i", 0.0946, 0.7978, 0.7116], ["N", "2i", 0.3801, 0.8441, 0.4125], ["I", "2i", 0.3527, 0.2947, 0.9857]], "relaxed_in": "r²SCAN+rVV10", "starting_structure": "a measured one from the Crystallography Open Database"}, "values": {"electron_mass_mₑ": 6.5, "electron_masses_by_direction_mₑ": {"at 3° from a": 2.8, "at 6° from the normal to the ac plane": 10, "at 2° from the normal to the ab plane": "over 50"}, "electron_density_of_states_mass_mₑ": 7.7, "effective_density_of_conduction_states_at_300_K_per_cm3": 5.3e+20, "conduction_bottom_at": "zone-boundary point k = (0.5, 0, 0)", "distance_to_the_next_conduction_band_eV": 0.01, "hole_mass_mₑ": 4.7, "hole_masses_by_direction_mₑ": {"at 6° from the normal to the ac plane": 2.3, "at 28° from the normal to the bc plane": 8.7, "at 8° from [101]": 13}, "hole_density_of_states_mass_mₑ": 6.7, "effective_density_of_valence_states_at_300_K_per_cm3": 4.4e+20, "valence_top_at": "near k = (0.45, 0.2, −0.22)", "distance_to_the_next_valence_band_eV": 0.03}, "ground_state": {"method": "r²SCAN+rVV10", "program": "dft", "energy_above_hull_meV_per_atom": 404, "magnetic_order": "none"}, "notes_on_the_results": {"notes": ["Electrons, whose edge lies at the zone-boundary point k = (0.5, 0, 0): 2.80 mₑ at 3° from a, 10.5 at 6° from the normal to the ac plane and 100 at 2° from the normal to the ab plane, with a harmonic mean of 6.49. Their density-of-states mass, with all bands and valleys, is 7.67 mₑ. At the edge's own wavevector, the next band lies 0.05 eV higher. Among the states within 0.1 eV of the edge, that vertical distance falls to about 0.01 eV.", "The remaining notes are on the crystal's structure and ground state.", "Its volume ends 8% smaller than in the measured structure from which it began. The calculation leaves out thermal and zero-point expansion."], "on_the_method": {"known_error": "We have no test on crystals of molecules or on bands as narrow as its electrons' and holes', whose masses depend strongly on the functional, and whose real carriers often hop as small polarons."}}, "run_times": {"this_property": ["r²SCAN+rVV10 single point with band energies, 6 runs (40 atoms, 24 k-points): from 7 s (bands at 1 k-point) to 76 s (bands at 281 k-points) on 16 vCPUs, summing to 3.0 min.", "BoltzTraP2, band interpolation and Boltzmann transport (40 atoms, 6 bands, 587 irreducible k-points): 6 s on 4 vCPUs (Intel Xeon).", "Together these used 49 vCPU-minutes."]}}